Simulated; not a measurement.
{"formula": "Sr2IBrF2", "space_group": "P4mm", "property": "effective masses", "method": {"name": "r²SCAN+rVV10 without spin–orbit coupling or phonons, as the bare bands' conductivity masses, averaged over each edge's carriers at 300 K", "program": "The DFT code and BoltzTraP2 26.3.1", "known_error": "In our tests against HSE06 with spin–orbit coupling, r²SCAN's mean masses were 8% off for the electrons of 12 semiconductors and 13% off for the holes of nine, which were mostly too light."}, "notes": ["A carrier's mass is the harmonic mean over directions.", "The distance to the next band is the least at one k-point, among the states within 0.1 eV of the edge.", "Spin–orbit coupling on its heavy atoms can change the masses markedly.", "Spin–orbit coupling splits a degenerate valence top, and can make the holes' density-of-states mass lighter.", "Values are capped at 50 mₑ. A heavier mass is only rough, and the interpolation's noise can make it far too light.", "The remaining notes are on the crystal's structure and ground state.", "The gap of a halide in r²SCAN+rVV10 is typically 25 to 35% too narrow, by our tests.", "With spin–orbit coupling a gap in r²SCAN+rVV10 is usually too narrow, so it needn't be nearer the real one than the gap without."], "caution": "The crystal's structure or ground state is in some doubt; see the notes after the results.", "values": {"electron_mass_mₑ": 0.52, "electron_masses_by_direction_mₑ": {"in the ab plane": 0.42, "along c": 1.0}, "electron_density_of_states_mass_mₑ": 0.56, "effective_density_of_conduction_states_at_300_K_per_cm3": 1e+19, "conduction_bottom_at": "Γ", "distance_to_the_next_conduction_band_eV": 0.06, "hole_mass_mₑ": 1.7, "hole_masses_by_direction_mₑ": {"in the ab plane": 1.1, "along c": "over 50"}, "hole_density_of_states_mass_mₑ": 7.9, "effective_density_of_valence_states_at_300_K_per_cm3": 5.6e+20, "valence_top_at": "Γ", "distance_to_the_next_valence_band_eV": 0.0}, "structure": {"cell": {"a": 4.22, "c": 8.033}, "sites": [["Sr", "1a", 0, 0, 0], ["Sr", "1b", 0.5, 0.5, 0.3332], ["I", "1a", 0, 0, 0.5372], ["Br", "1b", 0.5, 0.5, 0.8559], ["F", "2c", 0.5, 0, 0.1737]], "relaxed_in": "r²SCAN+rVV10", "starting_structure": "a calculated one, made by putting other elements into a structure from the Materials Project or the Crystallography Open Database and relaxing it with the learned potential PET-OMat"}, "ground_state": {"method": "r²SCAN+rVV10", "program": "dft", "energy_above_hull_meV_per_atom": 7, "magnetic_order": "none"}, "notes_on_the_results": {"notes": ["Holes, whose edge lies at Γ: 1.13 mₑ in the ab plane and 100 along c, with a harmonic mean of 1.69. Their density-of-states mass, with all bands and valleys, is 7.90 mₑ. Two bands meet at the edge, to within 5 meV.", "The remaining notes are on the crystal's structure and ground state.", "The crystal's strongest bonds, judged by their lengths, formed layers before its relaxation, and now form a three-dimensional network."]}, "run_times": {"this_property": ["r²SCAN+rVV10 single point with band energies, 3 runs (6 atoms, 64 k-points): from 10 s (bands at 1 k-point) to 15 s (bands at 50 k-points) on 4 vCPUs, summing to 39 s.", "r²SCAN+rVV10 single point with band energies, 4 runs (6 atoms, 64 k-points): from 6 s (bands at 195 k-points) to 10 s (bands at 320 k-points) on 16 vCPUs (AMD EPYC), summing to 32 s.", "BoltzTraP2, band interpolation and Boltzmann transport (6 atoms, 6 bands, 606 irreducible k-points): 20 s on 4 vCPUs (Intel Xeon).", "Together these used 12 vCPU-minutes."]}}